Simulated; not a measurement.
{"property": "hyperfine couplings of a paramagnetic defect, as ESR and ENDOR would see them", "host": "4H-SiC", "formula": "SiC", "defect": "S on a site of C next to a vacancy of Si", "symbol": "S_C–v_Si", "charge": -1, "spin_S": "1/2", "lies_on": "the hexagonal site of C and the quasi-cubic site of Si", "method": "Every coupling is calculated by DFT, and not measured, in the plane-wave PAW program VASP 6.6.1 (a patched build), with the tensors as in Szász, Hornos, Marsman and Gali (Phys. Rev. B 88, 075202). Each is under its method's name: the screened hybrid HSE06; DD-PBE0, an unscreened hybrid with a share of 1/ε∞ = 0.151 of exact exchange (with ε∞ from r²SCAN in our DFT code); the meta-GGA r²SCAN; or the GGA PBEsol. With less exact exchange a trapped carrier tends to spread further. The cell has 160 sites, on r²SCAN's lattice from our DFT code, with the Γ point alone, a cutoff of 400 eV and the PAW files C, S_GW and Si_GW. The starting structure and the spin came from an earlier search over sites, shapes and spins, in r²SCAN and HSE06 in our DFT code. HSE06 relaxed it at that spin, aiming at forces under 0.05 eV/Å. Each method was then made self-consistent at that one structure and spin, from HSE06's orbitals. To show the one k-point's error, which is probably smaller in the hybrids, PBEsol was also run on a 2×2×2 Monkhorst–Pack mesh. The contact term includes VASP's perturbative term for the core's polarisation at C, which VASP finds with a GGA's potential in every method. It leaves out the frozen core's polarisation at S and Si. The calculation is scalar-relativistic, with no spin–orbit coupling, and so has no g shift and no orbital term. It has no vibrations either. Nuclear spins, moments and abundances are from EasySpin's table, after Stone (IAEA INDC(NDS)-0658 and 0650).", "lab_check": "For nuclei other than transition-metal guests' own, the method passed its check against 73 measured couplings of 45 centres: HSE06's median error in a coupling's size was 7%, with 65 within 30%. DD-PBE0's was 7%, r²SCAN's 10% and PBEsol's 19%. HSE06's median error in 16 measured quadrupole couplings' sizes was 8%, and 58 of 71 centres had the point group of their source's model. Signs weren't checked, and many of the measured values were read from abstracts or from others' tables. Another 8 measured centres have no finished calculation.", "known_error": "In tests in HSE06 on a few centres, the largest coupling of the atom with the most spin changed by up to 7% in a cell twice as large (5 centres, in SiC, AlN, Si₃N₄ and HfO₂), by up to 3% with a higher cutoff and finer grids (9 centres), and by under 1% when relaxed further (10). In the first two of those tests, weaker couplings changed by up to 11% and 6%. All of those were at the Γ point. For five more centres in smaller cells of InGaZnO₄, In₂O₃ and ZnO, three of them at a mean-value point, the higher cutoff and finer grids changed none by over 4%. In narrower gaps the spin reaches further, and the errors are larger: for Se⁺ in Si, in PBEsol, 512 sites on a mesh changed the nearest Si's coupling by about 20%, and a weaker one by over a factor of two. Each PAW file was tested on a few small radicals or free ions, against all-electron X2C in PySCF in the same functional, with the coupling's operator by our own code. Each isotope below has VASP's error in a for the worst test with s-like spin, and for the worst with pure p or d spin, whose a comes from polarisation alone, where there was such a test. Those errors are percentages of the all-electron HSE06 value, and a positive one lies on the side away from zero. With p or d spin, much of r²SCAN's and PBEsol's difference from HSE06 in a is this error in the core's treatment, so b and the atoms' spins compare the functionals more fairly. The field gradients weren't tested in that way. Quadrupole couplings of B, Zn, Ga, Ge and In may be somewhat off. Searching 61 defects again, with three times the random moves, found a lower state at 7 of their 183 stable charges (4%).", "definitions": "Couplings are for H = S·A·I, with the state's whole spin S, and include the sign of the isotope's magnetic moment. The isotropic part a is the contact term. The axial part b is half of the dipolar principal value of largest size, so an axial tensor has a + 2b along its axis and a − b across it. At g = 2, 28.0 MHz splits a line by 1 mT. Vzz is the electric field gradient's principal value of largest size, and η is |Vxx − Vyy|/|Vzz|. In the methods other than HSE06, b and Vzz are from the principal values whose axes lie nearest to HSE06's. An atom's spin is the net spin, in electrons, of all the space that is nearer to it than to any other atom, so a vacancy's is shared among its neighbours. The parts by angular momentum are those within its PAW sphere, which misses much of a diffuse orbital and can take in some of a neighbour's. Places are in Å from the defect's middle. They and the axes are in the Cartesian frame of the primitive cell below. A small v is a vacancy.", "structure_in_HSE06": {"in_words": "One S lies 0.31 Å from a 4-fold site of C, with 3 Si at 2.16 to 2.18 Å. A 4-fold site of Si is empty, 1.57 Å from the S.", "atoms_as_element_x_y_z_spin": ["S -0.65 0.36 -0.26 0.02", "C 0.63 -0.36 2.32 0.02", "C 2.33 0.61 -0.44 0.03", "C 0.64 -2.36 -0.45 0.71", "Si -2.56 -0.45 0.33 0.00", "Si -0.86 2.45 0.33 0.01", "Si -0.87 0.51 -2.43 0.00"]}, "spin_on_all_atoms_by_element": {"HSE06": {"C": 0.92, "S": 0.02, "Si": 0.06}, "DD-PBE0": {"C": 0.92, "S": 0.02, "Si": 0.06}, "r²SCAN": {"C": 0.93, "S": 0.02, "Si": 0.05}, "PBEsol": {"C": 0.9, "S": 0.02, "Si": 0.09}, "PBEsol on the mesh": {"C": 0.89, "S": 0.02, "Si": 0.09}}, "isotopes": {"³³S": {"I": "3/2", "γ/2π_MHz/T": 3.272, "Q_barn": -0.0678, "natural_abundance_percent": 0.76, "tests_on_radicals": {"with s-like spin": {"all_electron_a_in_HSE06_MHz": 230, "VASP's_error_percent": {"HSE06": 1, "r²SCAN": -3, "PBEsol": 3}}, "with pure p spin": {"all_electron_a_in_HSE06_MHz": 34.3, "VASP's_error_percent": {"HSE06": -1, "r²SCAN": -18, "PBEsol": 18}}, "VASP's_error_in_b_in_HSE06_percent": 0}}, "¹³C": {"I": "1/2", "γ/2π_MHz/T": 10.708, "natural_abundance_percent": 1.07, "tests_on_radicals": {"with s-like spin": {"all_electron_a_in_HSE06_MHz": 288, "VASP's_error_percent": {"HSE06": 1, "r²SCAN": 9, "PBEsol": 5}}, "with pure p spin": {"all_electron_a_in_HSE06_MHz": 83.2, "VASP's_error_percent": {"HSE06": 5, "r²SCAN": 40, "PBEsol": 19}}, "VASP's_error_in_b_in_HSE06_percent": 3}}, "²⁹Si": {"I": "1/2", "γ/2π_MHz/T": -8.465, "natural_abundance_percent": 4.6832, "tests_on_radicals": {"with s-like spin": {"all_electron_a_in_HSE06_MHz": -416, "VASP's_error_percent": {"HSE06": 1, "r²SCAN": -5, "PBEsol": 2}}, "with pure p spin": {"all_electron_a_in_HSE06_MHz": -145, "VASP's_error_percent": {"HSE06": 3, "r²SCAN": -15, "PBEsol": 8}}, "VASP's_error_in_b_in_HSE06_percent": -1}}}, "about_the_shells": "No symmetry was imposed on the runs. The approximate point group has those of the crystal's operations that keep the nearby atoms within 0.07 Å (0.2 Å in a flexible network, if its bonds match), and the main spins and their couplings within 15%, in HSE06 or on a mesh if one was run. Spins and tensors are averaged over it, since the supercell and its k-point often have less symmetry than the defect. Where they split like nuclei by more than that, the group found is too low. A shell is the nuclei of one element that lie about as far from the defect's middle and whose principal values match within about 5% of the largest, by symmetry or by chance. Its values are their mean, and its place, neighbours and axis are those of one of them. Only the defect's own atoms, those with the most spin and the most strongly coupled are given, and none that lies nearly as close to the defect's image in the next cell. The values are for one frozen structure, whose spin can be gathered on fewer atoms than ESR finds. A real centre that hops or tunnels between like distortions shows their average, and one on another of the host's sites may differ.", "approximate_point_group": "C1", "shells": [{"nucleus": "³³S", "count": 1, "role": "the defect's own", "place_Å": "-0.65 0.36 -0.26", "from_the_nearest_atom_with_the_most_spin_Å": 3.02, "neighbours": "3 Si at 2.16 to 2.18 Å", "spin_on_each_atom": {"HSE06": 0.021, "DD-PBE0": 0.021, "r²SCAN": 0.021, "PBEsol": 0.02, "PBEsol on the mesh": 0.017}, "spin_in_its_sphere_in_HSE06": {"s": 0.002, "p": 0.009, "d": 0.003}, "isotropic_a_MHz": {"PBEsol": 0.38, "PBEsol on the mesh": -2.34}, "axial_b_MHz": {"HSE06": 1.71, "DD-PBE0": 1.63, "r²SCAN": 1.58, "PBEsol": 1.28, "PBEsol on the mesh": 0.64}, "principal_values_in_HSE06_MHz": [11.4, 6.43, 6.14], "axis_of_b_in_HSE06": "-0.62 0.77 -0.16", "quadrupole_coupling_eQVzz/h_MHz": {"HSE06": 12.0, "DD-PBE0": 12.0, "r²SCAN": 11.8, "PBEsol": 11.8, "PBEsol on the mesh": 11.3}, "η_in_HSE06": 0.15}, {"nucleus": "¹³C", "count": 1, "role": "the one with the most spin in HSE06", "place_Å": "0.64 -2.36 -0.45", "neighbours": "3 Si at 1.84 to 1.85 Å", "spin_on_each_atom": {"HSE06": 0.715, "DD-PBE0": 0.681, "r²SCAN": 0.697, "PBEsol": 0.565, "PBEsol on the mesh": 0.534}, "spin_in_its_sphere_in_HSE06": {"s": 0.027, "p": 0.352}, "isotropic_a_MHz": {"HSE06": 107, "DD-PBE0": 96.8, "r²SCAN": 153, "PBEsol": 73.5, "PBEsol on the mesh": 69.7}, "core's_part_of_a_in_HSE06_MHz": -71.2, "axial_b_MHz": {"HSE06": 62.0, "DD-PBE0": 59.8, "r²SCAN": 62.3, "PBEsol": 49.2, "PBEsol on the mesh": 46.4}, "principal_values_in_HSE06_MHz": [231, 45.1, 45.0], "axis_of_b_in_HSE06": "0.00 0.95 0.33"}, {"nucleus": "²⁹Si", "count": 1, "place_Å": "-0.90 -3.04 0.28", "from_the_nearest_atom_with_the_most_spin_Å": 1.84, "neighbours": "4 C at 1.84 to 1.89 Å", "spin_on_each_atom": {"HSE06": 0.008, "DD-PBE0": 0.009, "r²SCAN": 0.005, "PBEsol": 0.012, "PBEsol on the mesh": 0.011}, "spin_in_its_sphere_in_HSE06": {"s": -0.004, "p": -0.009, "d": 0.011}, "isotropic_a_MHz": {"HSE06": 33.7, "DD-PBE0": 30.4, "r²SCAN": 33.4, "PBEsol": 23.2, "PBEsol on the mesh": 21.5}, "axial_b_MHz": {"HSE06": 0.85, "DD-PBE0": 0.74, "r²SCAN": 0.77, "PBEsol": 0.47, "PBEsol on the mesh": 0.44}, "principal_values_in_HSE06_MHz": [35.4, 33.1, 32.6], "axis_of_b_in_HSE06": "0.36 0.93 0.05"}, {"nucleus": "²⁹Si", "count": 1, "place_Å": "2.20 -3.01 0.27", "from_the_nearest_atom_with_the_most_spin_Å": 1.84, "neighbours": "4 C at 1.84 to 1.91 Å", "spin_on_each_atom": {"HSE06": 0.005, "DD-PBE0": 0.006, "r²SCAN": 0.001, "PBEsol": 0.007, "PBEsol on the mesh": 0.006}, "spin_in_its_sphere_in_HSE06": {"s": -0.004, "p": -0.01, "d": 0.011}, "isotropic_a_MHz": {"HSE06": 34.1, "DD-PBE0": 30.6, "r²SCAN": 33.6, "PBEsol": 23.0, "PBEsol on the mesh": 21.1}, "axial_b_MHz": {"HSE06": 0.65, "DD-PBE0": 0.51, "r²SCAN": 0.54, "PBEsol": 0.25, "PBEsol on the mesh": 0.28}, "principal_values_in_HSE06_MHz": [35.4, 33.7, 33.2], "axis_of_b_in_HSE06": "-0.46 0.89 0.01"}, {"nucleus": "²⁹Si", "count": 1, "place_Å": "0.65 -2.15 -2.28", "from_the_nearest_atom_with_the_most_spin_Å": 1.85, "neighbours": "4 C at 1.85 to 1.89 Å", "spin_on_each_atom": {"HSE06": 0.016, "DD-PBE0": 0.017, "r²SCAN": 0.012, "PBEsol": 0.018, "PBEsol on the mesh": 0.017}, "spin_in_its_sphere_in_HSE06": {"s": -0.004, "p": -0.007, "d": 0.013}, "isotropic_a_MHz": {"HSE06": 32.1, "DD-PBE0": 28.9, "r²SCAN": 31.5, "PBEsol": 21.4, "PBEsol on the mesh": 20.4}, "axial_b_MHz": {"HSE06": 1.37, "DD-PBE0": 1.24, "r²SCAN": 1.4, "PBEsol": 0.91, "PBEsol on the mesh": 0.86}, "principal_values_in_HSE06_MHz": [34.9, 32.1, 29.4]}, {"nucleus": "¹³C", "count": 1, "place_Å": "2.20 -4.81 -0.36", "from_the_nearest_atom_with_the_most_spin_Å": 2.91, "neighbours": "4 Si at 1.87 to 1.91 Å", "spin_on_each_atom": {"HSE06": 0.044, "DD-PBE0": 0.045, "r²SCAN": 0.045, "PBEsol": 0.044, "PBEsol on the mesh": 0.034}, "spin_in_its_sphere_in_HSE06": {"s": 0.003, "p": 0.025}, "isotropic_a_MHz": {"HSE06": 18.0, "DD-PBE0": 16.4, "r²SCAN": 20.4, "PBEsol": 12.6, "PBEsol on the mesh": 16.0}, "core's_part_of_a_in_HSE06_MHz": -4.93, "axial_b_MHz": {"HSE06": 4.89, "DD-PBE0": 4.98, "r²SCAN": 5.11, "PBEsol": 4.81, "PBEsol on the mesh": 3.5}, "principal_values_in_HSE06_MHz": [27.8, 13.2, 13.1], "axis_of_b_in_HSE06": "-0.33 0.94 0.05"}, {"nucleus": "¹³C", "count": 1, "place_Å": "-0.90 -4.82 -0.36", "from_the_nearest_atom_with_the_most_spin_Å": 2.9, "neighbours": "4 Si at 1.88 to 1.90 Å", "spin_on_each_atom": {"HSE06": 0.039, "DD-PBE0": 0.04, "r²SCAN": 0.04, "PBEsol": 0.043, "PBEsol on the mesh": 0.04}, "spin_in_its_sphere_in_HSE06": {"s": 0.003, "p": 0.021}, "isotropic_a_MHz": {"HSE06": 19.0, "DD-PBE0": 17.7, "r²SCAN": 20.9, "PBEsol": 15.1, "PBEsol on the mesh": 18.9}, "core's_part_of_a_in_HSE06_MHz": -4.07, "axial_b_MHz": {"HSE06": 4.23, "DD-PBE0": 4.37, "r²SCAN": 4.5, "PBEsol": 4.49, "PBEsol on the mesh": 4.1}, "principal_values_in_HSE06_MHz": [27.4, 14.8, 14.7], "axis_of_b_in_HSE06": "0.36 0.93 0.09"}, {"nucleus": "¹³C", "count": 1, "place_Å": "2.33 0.61 -0.44", "from_the_nearest_atom_with_the_most_spin_Å": 3.41, "neighbours": "3 Si at 1.79 Å", "spin_on_each_atom": {"HSE06": 0.033, "DD-PBE0": 0.045, "r²SCAN": 0.046, "PBEsol": 0.103, "PBEsol on the mesh": 0.116}, "spin_in_its_sphere_in_HSE06": {"s": 0.002, "p": 0.017}, "isotropic_a_MHz": {"HSE06": 7.74, "DD-PBE0": 8.85, "r²SCAN": 11.9, "PBEsol": 15.5, "PBEsol on the mesh": 18.0}, "core's_part_of_a_in_HSE06_MHz": -3.44, "axial_b_MHz": {"HSE06": 3.36, "DD-PBE0": 4.44, "r²SCAN": 4.59, "PBEsol": 9.15, "PBEsol on the mesh": 10.2}, "principal_values_in_HSE06_MHz": [14.5, 4.4, 4.35], "axis_of_b_in_HSE06": "0.66 0.73 -0.20"}], "agreement_between_methods": {"about": "Each is against HSE06. The overlap is 1 − Σ|s − s′|/Σ(|s| + |s′|) over all atoms, and is 1 where their spins are the same. The counts and the mean are over the shells above that have a principal value of 5 MHz or more in HSE06, and the mean is of the changes' sizes, in the principal value whose axis lies nearest to that of HSE06's largest.", "DD-PBE0": {"overlap_of_the_atoms'_spins": 0.97, "shells_with_the_same_sign_of_a": "8 of 8", "same_strongest_shell": true, "mean_change_in_the_largest_principal_value_percent": 11}, "r²SCAN": {"overlap_of_the_atoms'_spins": 0.97, "shells_with_the_same_sign_of_a": "8 of 8", "same_strongest_shell": true, "mean_change_in_the_largest_principal_value_percent": 11}, "PBEsol": {"overlap_of_the_atoms'_spins": 0.85, "shells_with_the_same_sign_of_a": "8 of 8", "same_strongest_shell": true, "mean_change_in_the_largest_principal_value_percent": 46}}, "host_crystal": {"space_group": "P6_3mc", "primitive_cell_Å": ["3.0779 0.0000 0.0000", "-1.5390 2.6655 0.0000", "0.0000 0.0000 10.0772"], "supercell_matrix": [[0, 4, 0], [2, -1, -1], [-5, -2, 0]], "nearest_image_Å": 12.3}, "run_times": ["a rough start in PBEsol or PBEsol+U, an HSE06 relaxation, and the couplings in HSE06 and then in the three other methods, and in PBEsol on a mesh, in VASP (159 atoms): 2,703 s on 16 vCPUs (Intel Xeon)."]}